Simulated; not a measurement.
{"formula": "SrNiGeSi2", "space_group": "I4mm", "property": "relaxed structure and formation energy", "method": {"name": "r²SCAN", "program": "dft", "known_error": "On alloys and other crystals with few anions or none in our tests, it missed measured formation enthalpies by 0.05 eV per atom and volumes by 1.5% on average. Its competing phases and elements may have used any of our builds. Put on one zero, their energies agreed within 0.13 meV per atom in nine of ten, but about one magnetic run in fifty ended in another state."}, "notes": ["A learned potential took the relaxation's first steps, and DFT finished it. No distortion of lower symmetry was looked for, except any that an order of spins or orbitals brings, so the crystal may be unstable against one.", "The hull is built from a list of measured and predicted phases of these elements, in the same method. Most of those were relaxed by a learned potential and then loosely by DFT, which in a few left the potential's cell as it was.", "In our tests the cohesive energies of 22 transition metals missed by 0.4 eV per atom on average, and a compound carries its elements' errors in proportion.", "The states at the Fermi level are averaged over about 0.1 eV.", "Our list of phases has no other structure of this formula, so none was compared."], "values": {"formation_energy_eV_per_atom": -0.449, "energy_above_hull_meV_per_atom": 58, "cohesive_energy_eV_per_atom": 4.38, "band_gap_eV": 0.0, "states_at_fermi_level_per_eV_per_atom": 0.32, "unenhanced_sommerfeld_coefficient_mJ_per_K2_per_mol_of_atoms": 0.75, "density_g_per_cm3": 5.17, "volume_Å3_per_atom": 17.67, "magnetic_order": "none", "dimensions_of_bonding": 3, "is_polar": true, "nearest_neighbours_Å": {"Ni–Si": 2.31, "Ni–Ge": 2.45, "Sr–Ge": 3.12}, "neighbours": {"Sr": "4 Ge at 3.12 Å, 8 Si at 3.26 Å and 5 Ni (4 at 3.35 and 1 at 3.45 Å)", "Ni": "4 Si at 2.31 Å, 1 Ge at 2.45 Å and 5 Sr (4 at 3.35 and 1 at 3.45 Å)", "Ge": "1 Ni at 2.45 Å, 4 Si at 2.63 Å and 4 Sr at 3.12 Å", "Si": "2 Ni at 2.31 Å (131° apart), 2 Ge at 2.63 Å, 4 Si at 2.98 Å and 4 Sr at 3.26 Å"}, "lowest_mixture_of_other_formulas": [{"formula": "SrNiSi2", "space_group": "R-3m", "share_of_atoms": 0.4, "formation_energy_eV_per_atom": -0.574, "structure_is_from": "Alexandria"}, {"formula": "SrGe2", "space_group": "P-3m1", "share_of_atoms": 0.3, "formation_energy_eV_per_atom": -0.572, "structure_is_from": "the Materials Project"}, {"formula": "NiSi2", "space_group": "Fm-3m", "share_of_atoms": 0.3, "formation_energy_eV_per_atom": -0.351, "structure_is_from": "the Materials Project"}], "energy_above_that_mixture_meV_per_atom": 58}, "structure": {"cell": {"a": 4.214, "c": 9.952}, "sites": [["Sr", "2a", 0, 0, 0], ["Ni", "2a", 0, 0, 0.3464], ["Ge", "2a", 0, 0, 0.5922], ["Si", "4b", 0, 0.5, 0.2501]], "relaxed_in": "r²SCAN", "before_relaxation": {"source": "a calculated one from the Open Quantum Materials Database", "space_group": "I4mm", "cell": {"a": 4.242, "c": 10.001}, "sites": [["Sr", "2a", 0, 0, 0], ["Ni", "2a", 0, 0, 0.3492], ["Ge", "2a", 0, 0, 0.5946], ["Si", "4b", 0, 0.5, 0.2521]]}}, "notes_on_the_results": {"notes": ["The formation energy is relative to fcc Sr (ferromagnetic in r²SCAN, unlike the real metal; the moments lower that metal by about 8 meV per Sr atom), ferromagnetic fcc Ni, diamond Ge and diamond Si.", "No lower state came from starting with parallel or opposed spins."]}, "run_times": {"relaxation_and_ground_state": ["The learned potential PET-OMat, first guess at the structure, which DFT may not use (5 atoms): 8 s on 4 vCPUs (Intel Xeon).", "r²SCAN single point, 11 runs: from 7 s (5 atoms, 400 k-points, light settings) to 21 s (10 atoms, 216 k-points, spin-polarised, light settings) on 4 vCPUs (AMD EPYC), summing to 1.9 min.", "r²SCAN single point (10 atoms, 256 k-points, spin-polarised, light settings): 10 s on 16 vCPUs (AMD EPYC).", "r²SCAN relaxation, 2 runs (5 atoms): 15 s (512 k-points, 5 steps) and 21 s (972 k-points, 4 steps) on 4 vCPUs (AMD EPYC).", "r²SCAN single point with band energies (5 atoms, 512 k-points, bands at 210 k-points): 21 s on 4 vCPUs (AMD EPYC).", "Together these used 15 vCPU-minutes."]}}